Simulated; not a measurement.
{"formula": "La3Zn2Ge2", "space_group": "Immm", "property": "phonon-limited electrical resistivity", "method": {"name": "An attempt at harmonic phonons and their coupling to the electrons by linear response in r²SCAN, without spin–orbit coupling, and then at the Boltzmann equation, whose result our own script scales to the converged plasma energy", "program": "dft", "known_error": "In our tests it gave 0.35 to 1.6 times the measured resistivities of 37 compounds, and typically 0.85 times."}, "caution": "Some of these results are doubtful; see the notes after them.", "structure": {"cell": {"a": 4.229, "b": 4.463, "c": 18.922}, "sites": [["La", "2a", 0, 0, 0], ["La", "4j", 0.5, 0, 0.1861], ["Zn", "4i", 0, 0, 0.4357], ["Ge", "4j", 0.5, 0, 0.3601]], "relaxed_in": "r²SCAN", "starting_structure": "a calculated one from the Alexandria database"}, "values": {"resistivity_300K_microohm_cm": null}, "ground_state": {"method": "r²SCAN", "program": "dft", "energy_above_hull_meV_per_atom": 8, "magnetic_order": "antiferromagnetic"}, "notes_on_the_results": {"notes": ["No value is given. The ground state has moments, which a run in PBEsol didn't keep, and this calculation is of the crystal without them.", "The run's numbers follow all the same. They may be far off.", "The DFT code relaxed the crystal again in r²SCAN, where its volume is 0.1% smaller. Linear response gave its harmonic phonons and their coupling to the electrons, on a mesh that stands for a supercell 13 Å wide. The electrons' smearing of 0.4 eV, with which the phonons were calculated, can hide a weak charge-density wave. For the sums over the Fermi surface, the phonons and their coupling were interpolated onto a much denser mesh.", "By the Boltzmann equation, phonons give a perfect crystal 112 μΩ cm at 300 K, as the inverse of its mean conductivity. It is 65.2 along a, 118 along b and 331 along c.", "Carriers, in r²SCAN: a plasma energy of 2.02 eV, 0.39 states per eV per atom at the Fermi level, and a root mean square speed of 0.32 × 10⁶ m/s. The plasma energy is a root mean square over directions. It is 2.77 along a, 1.82 along b and 1.09 along c. The density of states is averaged over much less than 0.1 eV, and a mean over that range differs from it.", "Scattering: λ = 0.31, and λ_tr = 0.36 with each collision counted by how much it turns the current. Half of λ_tr comes from phonons under 9.9 meV. The lifetime, by Drude's formula, is 10.8 fs.", "In μΩ cm, the resistivity is 1207 λ_tr over the square of the plasma energy in eV, times 0.98 for how fully 300 K excites the phonons, and times 1.07 for the rest: the current favours the states that scatter least, and the bands change within kT of the Fermi level. With only the temperature and the phonons' excitation changed, as in Ziman's formula, it rises by 0.344% per K at 300 K, and falls to 23.1 μΩ cm at 77 K, where that formula errs high. Half of the resistivity at 77 K comes from phonons under 9.6 meV.", "The mean free path, weighted by the current, is 3.95 nm. A square wire 8 nm wide along a, the best of three directions at right angles, would have 78.6 μΩ cm, if its walls scatter every electron diffusely. Wires in other directions may differ: in our two tests on cubic metals, they gave up to 7% more in NiAl, and about twice as much in ReO₃.", "By Drude's formula, the resistivity is scaled from the plasma energy on the Fermi surface's mesh to the converged one. The mean free path isn't scaled, and its change with the mesh isn't given. With an eighth of the points on the mesh for the Fermi surface, the resistivity comes out within 1%, and the wire's differs by under 1%. The density of states on the mesh for the Fermi surface is 5% below the converged one, so λ is probably about as much too low. The figure that is given for the states at the Fermi level is the converged one, and not the mesh's. The phonons' own mesh wasn't refined. The phonons were calculated directly at none of the wavevectors that would double the primitive cell, so an instability there could be missed.", "The remaining notes are on the crystal's structure and ground state.", "Only some starts reach its moments, and DFT often gives such a metal moments that the real one lacks, so this one's may not be real."]}, "run_times": {"this_property": ["r²SCAN single point, 2 runs (7 atoms): 9 s (64 k-points) and 31 s (512 k-points) on 4 vCPUs (Intel Xeon).", "r²SCAN relaxation (7 atoms, 200 k-points, 5 steps): 32 s on 4 vCPUs (Intel Xeon).", "r²SCAN DFPT electron–phonon coupling with its ground state, Boltzmann resistivity and Eliashberg equations (7 atoms, 243 k-points, 9-point q-mesh, 4,608-point fine k- and q-mesh): 36 min on 60 vCPUs (Intel Xeon).", "Together these used 36 vCPU-hours."]}}